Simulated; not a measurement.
{"series": "The residual resistivity of TiSi2 (C54) with Cl on sites of Si", "what_changes": "their number", "about": "These values are gathered from the members' own records, and the series may have further members that aren't given here. A pair of members is compared in the methods that have both. The methods disagree on it if two put it in opposite orders, each by more than any stated margin, and it's otherwise too close to tell if one is within that margin. Signs are counted likewise. A percentage is null where the mean size is within the margin. Agreement between methods doesn't show that they're right.", "quantities": [{"quantity": "the residual resistivity, in µΩ·cm", "methods_and_checks": ["The Kubo–Greenwood formula on plane-wave DFT in VASP, with our own extrapolation from an added scattering rate η to none, in three random supercells of about 200 sites, with their atoms at rest after relaxations by a learned potential and then PBEsol. The cells' scatter leaves a value unsure by several per cent or more, in all the methods alike, so close members' order is unsure. We didn't calculate whether a crystal would hold so much disorder. We compared about 680 of our results with about 3 defects for each 100 sites, in PBEsol, with the dilute limit by another method and program, which they needn't match exactly. In hosts with ample carriers, about 530 defects with no spin gave a median of 0.99 times that limit, with four fifths between 0.78 and 1.22 times, and all between 0.3 and 2.5. Another 70 weak scatterers, whose limit is under 5 µΩ·cm, gave 0.8 to 2.3 times, and 34 that were run with spin 0.2 to 1.9. In semimetals and other hosts with few carriers, 46 gave 0.1 to 3.3 times. That leaves out the cases that we call unresolved and ten whose guests lay in another place, and no larger amount was compared. The functionals share these errors, so their spread is no bound on them. This method narrowly passed its lab check on crystals. r²SCAN (or PBEsol, for three with moments) was off by a factor of 1.32 on average, where our limit for passing is 1.35, against the measured residual resistivities of 21 crystals with 2 to 26% of vacancies or solutes. It gave 0.6 to 1.3 times the measured value, but 3.5 times for one nitride whose perfect crystal is unstable. It put in the right order all ten pairs that differ only in amount, and whose measured values differ by over 20%. None had interstitials or exchanged atoms, and none was of NiAl, TiN, Ru, Mo, Rh or Ir."], "members": [{"member": "2.9 for each 100 of all its sites, which is 4% of its Si sites", "note": "In PBEsol and LDA a higher range of η moves the value by over 20%.", "r²SCAN": 43.7, "PBEsol": 41.8, "LDA": 41.7}, {"member": "6.2 for each 100 of all its sites, which is 9% of its Si sites", "r²SCAN": 108.0, "PBEsol": 102.0, "LDA": 102.0}, {"member": "11.9 for each 100 of all its sites, which is 18% of its Si sites", "r²SCAN": 174.0, "PBEsol": 165.0, "LDA": 165.0}], "agreement": {"margin": 2.0, "all methods": {"on_each_member's_sign": {"agree": 3, "disagree": 0}, "on_each_pair's_order": {"agree": 3, "disagree": 0}}, "PBEsol against r²SCAN": {"on_each_member's_sign": {"agree": 3, "disagree": 0}, "on_each_pair's_order": {"agree": 3, "disagree": 0}, "mean_difference": -5.63, "mean_absolute_difference_as_percent_of_the_mean_size": 5.2, "mean_absolute_difference_in_changes_between_members_as_percent_of_their_mean_size": 5.4}, "LDA against r²SCAN": {"on_each_member's_sign": {"agree": 3, "disagree": 0}, "on_each_pair's_order": {"agree": 3, "disagree": 0}, "mean_difference": -5.67, "mean_absolute_difference_as_percent_of_the_mean_size": 5.2, "mean_absolute_difference_in_changes_between_members_as_percent_of_their_mean_size": 5.4}}}]}